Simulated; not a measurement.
{"formula": "CsSrZnCl5", "space_group": "C2/c", "property": "Bader charges", "method": {"name": "r²SCAN+rVV10, with Bader's analysis of the density", "program": "our DFT code", "known_error": "In our tests on over 100 crystals, our DFT code's and VASP's mean charges of an element differed by 0.01 e in the median, and by about 0.3 e at most, in perchlorates, where our DFT code's match a calculation with all the electrons."}, "notes": ["Sites are numbered by element in the order of the structure's list, and are given only where an element's atoms differ by 0.05 e or more.", "A Bader charge is not an oxidation state: in a salt it's usually smaller, and in an alloy it also counts how the atoms share the space.", "Our own script averages the atoms' charges, and gives any maximum of the density on a bond between two like atoms of a non-metal or metalloid to those atoms.", "The remaining notes are on the crystal's structure and ground state.", "The gap of a halide in r²SCAN+rVV10 is typically 25 to 35% too narrow, by our tests."], "structure": {"cell": {"a": 9.249, "b": 12.587, "c": 9.915, "beta": 113.96}, "sites": [["Cs", "4e", 0, 0.3541, 0.25], ["Sr", "4a", 0, 0, 0], ["Zn", "4e", 0, 0.6888, 0.25], ["Cl", "4e", 0, 0.0942, 0.25], ["Cl", "8f", 0.1105, 0.2109, 0.6267], ["Cl", "8f", 0.1783, 0.4156, 0.9301]], "relaxed_in": "r²SCAN+rVV10", "starting_structure": "a calculated one from the Alexandria database"}, "values": {"mean_charges_e": {"Cs": 0.88, "Sr": 1.63, "Zn": 1.19, "Cl": -0.74}, "charges_of_unlike_sites_e": {"Cl1": -0.81, "Cl2": -0.72, "Cl3": -0.73}, "mean_basin_volumes_Å3": {"Cs": 39.1, "Sr": 19.0, "Zn": 12.7, "Cl": 36.7}}, "ground_state": {"method": "r²SCAN+rVV10", "program": "our DFT code", "energy_above_hull_meV_per_atom": 69, "magnetic_order": "none"}, "notes_on_the_results": {"notes": ["The basins leave out 4% of the cell, where the density is under 0.001 electrons per bohr³."]}, "run_times": {"this_property": ["Our DFT code, r²SCAN+rVV10 single point with Bader charges (16 atoms, 84 k-points): 27 s on 16 vCPUs (Intel Xeon)."]}}